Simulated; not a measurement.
{"formula": "Ni4Pt3", "space_group": "Immm", "property": "optical response and colour of a metal", "method": {"name": "r²SCAN", "program": "dft", "known_error": "In our tests on 21 metals, its reflectance near 633 nm missed the measured one by 4 percentage points in the median, but by 19 to 28 in copper, TiN and AuAl₂, and in an earlier test by 38 in VN."}, "notes": ["The spectrum is that of independent particles, without local fields or spin–orbit coupling. The free electrons' damping isn't calculated, but taken as 0.1 eV. The transitions between bands are smeared by 0.1 eV, and their lifetimes, which would smooth peaks and dips, are left out.", "A reflectance is a flat surface's at normal incidence, and the colour is that of its mirror reflection in daylight. They and ε are means over polarisations. The film is free-standing and has that mean ε, and the sunlight is AM1.5G. The sphere is far smaller than the wavelength, and a value for a range is a mean over photon energy.", "These are the figures of the magnetic order that is given, and can change much with that order. The plasma energy and colour can be far off if the moments are false.", "The lowest plasmon is taken as the first energy at which ε₁ rises through zero with an ε₂ under 2, or under 5 if that zero is sharp.", "The remaining notes are on the crystal's structure and ground state.", "r²SCAN can give a metal moments that are too large, or that the real one lacks, and can choose the wrong order."], "values": {"unscreened_plasma_energy_of_free_electrons_eV": 6.13, "least_unscreened_plasma_energy_over_polarisations_eV": 5.47, "polarisation_of_plasmon_and_onset": "along a", "lowest_plasmon_eV": null, "interband_onset_eV": null, "reflectance_percent": {"450 nm": 65, "550 nm": 70, "633 nm": 72, "650 nm": 72}, "permittivity_at_633_nm": {"ε1": -17, "ε2": 24}, "interband_ε2": {"0.5 eV": 94, "0.75 eV": 53, "1 eV": 43, "1.25 eV": 38, "1.5 eV": 34, "2 eV": 23, "3 eV": 12, "5 eV": 5.2}, "plasmonic_quality_−ε1/ε2_at_633_nm": 0.69, "colour_CIELAB": {"L*": 87, "a*": 0, "b*": 4, "C*": 4}, "sunlight_absorbed_by_an_opaque_piece_percent": 27, "daylight_through_a_10_nm_film_percent": 19, "width_of_hyperbolic_range_eV": 0.0, "absorption_of_a_small_sphere_in_water_um2_per_um3": {"400 to 700 nm": 13, "700 to 1350 nm": 3.1}, "mean_interband_ε2_from_800_to_2500_nm": 48}, "structure": {"cell": {"a": 2.695, "b": 3.571, "c": 18.591}, "sites": [["Ni", "4i", 0, 0, 0.283], ["Ni", "4i", 0, 0, 0.4267], ["Pt", "2a", 0, 0, 0], ["Pt", "4i", 0, 0, 0.1464]], "relaxed_in": "r²SCAN", "starting_structure": "a calculated one from the Alexandria database"}, "ground_state": {"method": "r²SCAN", "program": "dft", "energy_above_hull_meV_per_atom": 6, "magnetic_order": "ferromagnetic"}, "notes_on_the_results": {"notes": ["The free electrons' plasma energy is 6.13 eV (6.8 along a, 6.1 along b and 5.5 along c). The plasmon is given for light polarised along a, where the crystal conducts best. That polarisation's ε₁ first rises through zero at 8.18 eV, but with an ε₂ of 3.2 that is too damped to count as a plasmon. With such a loss a zero counts only if its width is under a fifth of its energy, and this one's width is more than that energy. That polarisation has no plasmon up to 24 eV.", "For light polarised along a, the ε₂ of the transitions between bands is already over 1 at 0.3 eV, the lowest energy that is looked at, so no onset is given.", "The absorption of a small sphere of it in water has no strong, clear peak between 0.5 and 5 eV, but rises to 101 μm² per μm³ by 5 eV. The sphere's plasmon needs ε₁ near −3.5 and a small ε₂.", "From 7.51 eV to 8 eV, the highest that is looked at, ε₁ is negative for one polarisation and positive for another, and that is the widest of several such stretches. But to count as hyperbolic it has to be larger in size than ε₂ in both, and no such range is 0.05 eV wide. Within that stretch it comes nearest at 7.92 eV, where ε is −0.26 + 3.2i along a, 0.42 + 3.7i along b and −0.44 + 3.5i along c."]}, "run_times": {"this_property": ["r²SCAN single point with independent-particle optics (7 atoms, 1,152 k-points, 64 empty bands, spin-polarised): 22 min on 16 vCPUs (AMD EPYC)."]}}